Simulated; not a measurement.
{"material": "amorphous B₇₄Si₁₇O₉ at 2.063 g/cm³", "nominal_atomic_percent": {"B": 74.0, "O": 9.0, "Si": 17.0}, "how_its_cells_were_made": "Learned potentials (NEPs) cooled 6 melts of about 100 atoms (starting temperature 2200 to 2700 K) at 21 to 340 K/ps, at the stated density. Of several coolings of each, the amorphous one of lowest energy was annealed by the learned potential PET-MAD. The amorphous ones were 3 from NEP89 and 3 from the NEP fitted to PBEsol. VASP, in r²SCAN+rVV10 without spin, then relaxed each glass's atoms at 0 K. Springs hindered gas molecules from forming while it was hot. The density is an input. So fast a quench leaves far more dangling bonds than a real film has, and the composition may really crystallise or unmix.", "cell": "Number 4 of 6. One cell's values scatter about the glass's.", "atoms_in_the_cell": {"B": 74, "O": 9, "Si": 17}, "structure": {"method": "A learned potential's quench, last relaxed in r²SCAN+rVV10 by our DFT code.", "cubic_cell_side_angstrom": 10.459, "positions_angstrom": {"B": [[6.8, 3.39, 8.58], [4.67, 0.99, 2.42], [5.68, 4.27, 9.58], [3.22, 6.04, 8.55], [10.14, 10.06, 7.99], [5.65, 0.54, 9.18], [6.23, 6.59, 7.33], [1.18, 1.02, 3.78], [3.87, 5.41, 2.48], [7.28, 0.87, 4.83], [0.73, 5.09, 8.03], [6.74, 5.27, 6.28], [3.6, 1.77, 1.47], [5.71, 0.12, 5.23], [5.31, 2.38, 1.13], [6.31, 3.55, 6.85], [4.76, 6.15, 7.9], [6.89, 0.41, 6.42], [5.45, 10.15, 0.19], [5.98, 4.92, 8.0], [2.13, 5.52, 2.33], [9.98, 10.08, 1.58], [5.8, 0.01, 1.72], [10.07, 0.51, 3.51], [6.46, 10.26, 7.83], [5.62, 4.01, 1.54], [2.16, 7.4, 8.81], [2.39, 0.39, 4.7], [1.32, 1.31, 9.93], [10.34, 2.45, 7.45], [8.58, 0.6, 5.86], [9.71, 0.94, 7.02], [7.19, 3.89, 5.37], [7.46, 2.5, 4.15], [3.8, 3.26, 7.34], [5.41, 4.87, 3.07], [0.45, 1.04, 8.2], [0.74, 5.3, 3.43], [9.87, 4.23, 7.36], [4.01, 10.32, 9.78], [2.73, 4.64, 9.52], [6.14, 5.11, 4.55], [0.01, 2.26, 0.15], [0.89, 7.0, 10.01], [8.83, 0.15, 2.6], [9.37, 3.26, 8.7], [1.29, 3.78, 4.32], [0.03, 0.53, 0.28], [0.14, 3.18, 1.48], [2.84, 4.08, 1.62], [3.06, 6.7, 1.41], [2.33, 5.39, 4.17], [0.25, 3.68, 2.98], [1.83, 6.4, 7.43], [2.97, 1.16, 10.41], [5.58, 2.33, 9.74], [4.09, 1.53, 9.04], [1.39, 6.1, 0.88], [0.81, 10.2, 9.29], [2.53, 10.37, 6.17], [4.05, 5.11, 4.37], [8.69, 10.17, 4.33], [0.45, 6.85, 8.38], [2.98, 3.81, 4.93], [0.72, 4.79, 1.71], [4.62, 3.2, 4.9], [6.1, 3.45, 3.99], [3.88, 10.33, 1.17], [3.97, 2.57, 0.01], [1.51, 2.46, 3.01], [0.62, 2.76, 9.09], [2.61, 6.42, 10.18], [4.24, 4.58, 8.4], [6.48, 1.13, 0.25]], "O": [[2.72, 2.76, 2.2], [2.9, 9.75, 7.22], [4.95, 3.15, 6.35], [8.11, 3.17, 9.13], [3.51, 1.97, 7.86], [1.44, 4.09, 8.95], [5.88, 4.77, 0.42], [3.15, 3.82, 0.19], [2.67, 3.63, 6.39]], "Si": [[2.75, 8.7, 1.81], [1.78, 6.92, 5.44], [2.58, 9.29, 8.82], [4.24, 1.2, 4.37], [5.08, 8.72, 4.65], [8.64, 8.38, 5.3], [6.81, 9.82, 3.4], [9.01, 2.33, 2.91], [0.64, 8.78, 0.62], [9.6, 8.21, 7.61], [8.83, 4.96, 5.84], [0.95, 3.63, 6.24], [10.01, 6.57, 4.64], [5.12, 6.55, 5.55], [8.49, 1.19, 0.79], [2.73, 8.87, 4.16], [7.25, 8.35, 7.35]]}}, "density": {"method": "It's an input.", "g_per_cm3": 2.06}, "pressure": {"method": "The static pressure at that density, in r²SCAN+rVV10 by our DFT code.", "known_error": "It was within 1.5 GPa of VASP's in 19 films. It depends on the quench, and isn't a prediction of a deposited film's stress.", "gpa": -2.9}, "thermal_conductivity": {"method": "Calculated by the harmonic theory of Allen and Feldman, in r²SCAN+rVV10 without spin, by our plane-wave PAW DFT code. That relaxed the cell's atoms again at its volume, to 0.003 eV/Å, and found its force constants by perturbation theory, at 500 eV and the k-point (¼, ¼, ¼). They were interpolated to 4×4×4 wavevectors. The long-ranged forces of the Born charges are left out in this cell, where the filled and empty levels at that k-point, which may be a defect's, lie within 0.5 eV, and the levels there are smeared by 0.05 eV. A mode's diffusivity sums its couplings to the others by the heat flux, and we gave that sum's delta function a Gaussian's standard deviation of 1.8 meV, which is four spacings of the lower half of the modes. The modes have Bose–Einstein statistics, and the structure is frozen at every temperature. Anharmonicity, the long free paths of sound waves, any electrons' heat and a film's interfaces are left out.", "known_error": "It failed its check, and can read far too low. For 17 films of silicon nitride, silicon and carbon at room temperature, it gave a median 0.7 of the measured value, and 0.4 to 1.0 for eight in ten. It told them apart no better than one constant does. Hydrogenated silicon came out at a third of the measured value, and a bulk diamond-like carbon at under a tenth. Three carbon films read 0.8 to 1.5 at room temperature, and 0.4 to 0.9 at 100 K.", "cautions": ["Some of these results are doubtful; see the notes after them."], "at_300_k_w_per_m_k": 0.884, "along_x_y_and_z_at_300_k_w_per_m_k": [0.841, 0.777, 1.03], "by_temperature_w_per_m_k": {"100 K": 0.371, "150 K": 0.567, "200 K": 0.711, "250 K": 0.812, "300 K": 0.884, "400 K": 0.975, "500 K": 1.03, "600 K": 1.06}, "notes_on_the_results": {"cautions": ["In this cell, halving or doubling the Gaussian changes the value at 100 K by 15%."]}}, "run_times": ["r²SCAN+rVV10 relaxation, perturbation theory and Allen–Feldman sums in our DFT code (100 atoms): 413 s on 16 vCPUs (AMD EPYC)."]}